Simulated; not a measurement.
{"formula": "ScRuRhGa", "space_group": "Pmmm", "property": "optical response and colour of a metal", "method": {"name": "r²SCAN", "program": "dft", "known_error": "In our tests on 21 metals, its reflectance near 633 nm missed the measured one by 4 percentage points in the median, but by 19 to 28 in copper, TiN and AuAl₂, and in an earlier test by 38 in VN."}, "notes": ["The spectrum is that of independent particles, without local fields or spin–orbit coupling. The free electrons' damping isn't calculated, but taken as 0.1 eV. The transitions between bands are smeared by 0.1 eV, and their lifetimes, which would smooth peaks and dips, are left out.", "A reflectance is a flat surface's at normal incidence, and the colour is that of its mirror reflection in daylight. They and ε are means over polarisations. The film is free-standing and has that mean ε, and the sunlight is AM1.5G. The sphere is far smaller than the wavelength, and a value for a range is a mean over photon energy. The dip is the lowest clear local minimum from 390 to 750 nm, and its place is only rough.", "The lowest plasmon is taken as the first energy at which ε₁ rises through zero with an ε₂ under 2, or under 5 if that zero is sharp. The strongest peak of energy loss can lie far higher. Over 8 eV ε₁ often grazes zero, so the plasmon can be many eV wide, and another zero could have counted. Its energy hasn't been tested against measurement."], "structure": {"cell": {"a": 3.188, "b": 4.273, "c": 4.326}, "sites": [["Sc", "1a", 0, 0, 0], ["Ru", "1d", 0.5, 0, 0.5], ["Rh", "1f", 0.5, 0.5, 0], ["Ga", "1g", 0, 0.5, 0.5]], "relaxed_in": "r²SCAN", "starting_structure": "a calculated one from the Alexandria database"}, "values": {"unscreened_plasma_energy_of_free_electrons_eV": 5.03, "least_unscreened_plasma_energy_over_polarisations_eV": 4.94, "polarisation_of_plasmon_and_onset": "none, as they are those of the mean ε", "lowest_plasmon_eV": 15.11, "interband_onset_eV": null, "reflectance_percent": {"450 nm": 46, "550 nm": 47, "633 nm": 45, "650 nm": 44}, "permittivity_at_633_nm": {"ε1": 9.6, "ε2": 17}, "dip_in_reflectance": {"wavelength_nm": 720, "reflectance_percent": 40}, "interband_ε2": {"0.5 eV": 35, "0.75 eV": 31, "1 eV": 17, "1.25 eV": 16, "1.5 eV": 12, "2 eV": 17, "3 eV": 13, "5 eV": 12}, "colour_CIELAB": {"L*": 74, "a*": 1, "b*": 2, "C*": 2}, "sunlight_absorbed_by_an_opaque_piece_percent": 48, "daylight_through_a_10_nm_film_percent": 26, "width_of_hyperbolic_range_eV": 0.0, "absorption_of_a_small_sphere_in_water_um2_per_um3": {"400 to 700 nm": 13, "700 to 1350 nm": 8.2}, "mean_interband_ε2_from_800_to_2500_nm": 22}, "ground_state": {"method": "r²SCAN", "program": "dft", "energy_above_hull_meV_per_atom": 0, "magnetic_order": "none"}, "notes_on_the_results": {"notes": ["The free electrons' plasma energy is 5.03 eV (5.0 along a, 5.1 along b and 4.9 along c). The mean ε₁ first rises through zero at 1.49 eV, but with an ε₂ of 13 that is too damped to count as a plasmon. The lowest zero that is sharp, or has little loss, is the plasmon at 15.11 eV.", "Up to 8 eV, the mean ε₂ of the transitions between bands has local peaks of 19 at 2.1 eV and 17 at 3.9 eV. It is already over 1 at 0.3 eV, the lowest energy that is looked at, so no onset is given. A clear window, in which it stays under 1 just above the plasmon, is looked for only where the plasmon lies under 5 eV.", "At 633 nm, depending on the polarisation, it reflects 41% along a, 49% along b and 46% along c, a contrast of 8 points.", "Between 0.5 and 5 eV, a small sphere of it in water absorbs with its most prominent peak at 1.55 eV, where its cross-section for each volume is 11 μm² per μm³ and ε is −2.2 + 12i for the polarisation that absorbs most. By 5 eV that cross-section has risen further, to 41. The sphere's plasmon needs ε₁ near −3.5 and a small ε₂.", "From 4.11 eV to 4.76 eV, ε₁ is negative for one polarisation and positive for another, and that is the widest of several such stretches. But to count as hyperbolic it has to be larger in size than ε₂ in both, and no such range is 0.05 eV wide. Within that stretch it comes nearest at 4.52 eV, where ε is −2.1 + 15i along a, 2.3 + 14i along b and −2.5 + 14i along c."]}, "run_times": {"this_property": ["r²SCAN single point with independent-particle optics (4 atoms, 980 k-points, 34 empty bands, k·p interpolation between the k-points): 14 min on 4 vCPUs (AMD EPYC)."]}}